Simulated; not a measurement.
{"formula": "BaMg2GeSi", "space_group": "I4mm", "property": "relaxed structure and formation energy", "method": {"name": "r²SCAN", "program": "dft", "known_error": "On alloys and other crystals with few anions or none in our tests, it missed measured formation enthalpies by 0.05 eV per atom and volumes by 1.5% on average. Its competing phases and elements may have used one too. Put on one zero, their energies agreed within 0.13 meV per atom in nine of ten, but about one magnetic run in fifty ended in another state."}, "notes": ["A learned potential took the relaxation's first steps, and DFT finished it. No distortion of lower symmetry was looked for, except any that an order of spins or orbitals brings, so the crystal may be unstable against one.", "The hull is built from a list of measured and predicted phases of these elements, in the same method. Most of those were relaxed by a learned potential and then loosely by DFT, which in a few left the potential's cell as it was.", "The states at the Fermi level are averaged over about 0.1 eV.", "Our list of phases has no other structure of this formula, so none was compared."], "values": {"formation_energy_eV_per_atom": -0.477, "energy_above_hull_meV_per_atom": 3, "cohesive_energy_eV_per_atom": 3.28, "band_gap_eV": 0.0, "states_at_fermi_level_per_eV_per_atom": 0.16, "unenhanced_sommerfeld_coefficient_mJ_per_K2_per_mol_of_atoms": 0.38, "density_g_per_cm3": 3.92, "volume_Å3_per_atom": 24.26, "magnetic_order": "none", "dimensions_of_bonding": 3, "is_polar": true, "nearest_neighbours_Å": {"Ge–Si": 2.55, "Mg–Si": 2.77, "Ba–Ge": 3.53}, "neighbours": {"Ba": "4 Ge at 3.53 Å, 4 Si at 3.54 Å and 8 Mg (4 at 3.63 and 4 at 3.64 Å)", "Mg": "2 Si at 2.77 Å, 2 Ge at 2.79 Å, 4 Mg at 3.30 Å and 4 Ba (2 at 3.63 and 2 at 3.64 Å)", "Ge": "1 Si at 2.55 Å, 4 Mg at 2.79 Å and 4 Ba at 3.53 Å", "Si": "1 Ge at 2.55 Å, 4 Mg at 2.77 Å and 4 Ba at 3.54 Å"}, "lowest_mixture_of_other_formulas": [{"formula": "BaMg2Ge2", "space_group": "I4/mmm", "share_of_atoms": 0.333, "formation_energy_eV_per_atom": -0.556, "structure_is_from": "the Materials Project"}, {"formula": "Ba2Mg3Si4", "space_group": "C2/m", "share_of_atoms": 0.3, "formation_energy_eV_per_atom": -0.415, "structure_is_from": "the Materials Project"}, {"formula": "BaMg4GeSi2", "space_group": "P4/mmm", "share_of_atoms": 0.267, "formation_energy_eV_per_atom": -0.396, "structure_is_from": "our own calculations"}, {"formula": "BaMgGe", "space_group": "P4/nmm", "share_of_atoms": 0.1, "formation_energy_eV_per_atom": -0.643, "structure_is_from": "the Materials Project"}], "energy_above_that_mixture_meV_per_atom": 3}, "structure": {"cell": {"a": 4.661, "c": 11.166}, "sites": [["Ba", "2a", 0, 0, 0], ["Mg", "4b", 0, 0.5, 0.2495], ["Ge", "2a", 0, 0, 0.3868], ["Si", "2a", 0, 0, 0.6151]], "relaxed_in": "r²SCAN", "before_relaxation": {"source": "a calculated one from the Open Quantum Materials Database", "space_group": "I4mm", "cell": {"a": 4.663, "c": 11.29}, "sites": [["Ba", "2a", 0, 0, 0], ["Mg", "4b", 0, 0.5, 0.2485], ["Ge", "2a", 0, 0, 0.3866], ["Si", "2a", 0, 0, 0.6147]]}}, "notes_on_the_results": {"notes": ["The formation energy is relative to bcc Ba, hcp Mg, diamond Ge and diamond Si.", "The relaxed crystal is itself among the listed phases, one from OQMD.", "No moments survive from a start with parallel spins.", "It has no gap, as the valence and conduction bands overlap, by at least 0.50 eV."]}, "run_times": {"relaxation_and_ground_state": ["The learned potential PET-MAD, first guess at the structure, which DFT may not use (5 atoms): 22 s on 4 vCPUs (AMD EPYC).", "r²SCAN single point, 4 runs (5 atoms): from 7 s (256 k-points, light settings) to 17 s (864 k-points) on 4 vCPUs (AMD EPYC), summing to 45 s.", "r²SCAN relaxation (5 atoms, 400 k-points, 5 steps): 15 s on 4 vCPUs (AMD EPYC).", "r²SCAN single point with band energies, 3 runs (5 atoms, 400 k-points): from 10 s (bands at 12 k-points) to 23 s (bands at 153 k-points) on 4 vCPUs (AMD EPYC), summing to 44 s.", "r²SCAN single point with band energies (5 atoms, 400 k-points, bands at 547 k-points): 12 s on 16 vCPUs (AMD EPYC).", "Together these used 12 vCPU-minutes."]}}